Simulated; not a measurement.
{"material": "amorphous SrTiO₃", "defect": "N in place of O", "method": "These results are calculated by density functional theory, in the hybrid HSE06 unless a key names another functional. The film is modelled by 6 periodic cells, with no surface, which were chosen from 8 for a low energy and a wide gap. First the learned potential PET-MAD-S 1.6 quenched them from the melt at about 60 K/ps, with springs to keep hot anions from pairing. r²SCAN then aged each by keeping whichever of over 100 local disturbances lowered it, and r²SCAN+rVV10 relaxed it to zero stress. Plain r²SCAN then relaxed its atoms once more. Each site is a random O atom of a cell. The film only relaxes about the defect, and isn't melted or annealed with it, so an impurity that was there during growth may be bonded otherwise. Our plane-wave PAW DFT code relaxed each charge at fixed volume and spin, first in r²SCAN (500 eV) from distorted starts and from the neighbouring charges' structures, and then in HSE06 (450 eV) from the best of those, at Γ. Spin–orbit coupling and zero-point motion are left out. Charged cells have Kumagai and Oba's correction, and vertical levels that of Gake et al., both in our own code, with the film's dielectric constants from perturbation theory in r²SCAN, at Γ in one to three of its cells.", "known_error": "In our tests, mostly on vacancies, H and main-group guests in oxides and nitrides, a site's thermodynamic level in HSE06 moved by 0.05 eV in VASP at the same structures (root mean square), by 0.2 in a cell four times as large, and by 0.2 with 60% more starts, which moved a mean of six sites by 0.1. Most hardly moved, and a few by 1 eV or more. Those starts moved HSE06's vertical levels by 0.4 eV, and formation energies in both HSE06 and r²SCAN by 0.2, apart from two sites in Si₃N₄. Where we compared them, HSE06's gaps of such cells lay from about 1.5 eV under measured ones (SiO₂ and AlN) to about 1 over (Nb₂O₅), so whether a level near an edge is in a real film's gap isn't settled.", "check_against_measurements": "In HSE06, eleven vertical levels in amorphous oxides were 0.9 eV from measured absorption, photoemission and detrapping energies (root mean square), which misses our bar of 0.6, though an absorption also has the attraction that these leave out. The error in a change was 1.2 eV, against 2.1 for predicting none. HSE06's thermodynamic levels in two silicate glasses failed against redox potentials in melts: under 80% of pairs were in order, and changes were worse than predicting none. A melt compensates each charge and these cells don't, and the errors follow the defect's charge, by about 1 eV for each unit.", "definitions": "A level is the Fermi level at which two relaxed charges are equal in energy, whatever barrier lies between them. A vertical level keeps the atoms of its first charge, and has no attraction between electron and hole. Each method's edges are its own highest filled and lowest empty levels of the same cell with nothing added. They can be tail states, and they and the film's own traps can lie on the miscoordinated atoms that a fast quench leaves. U is the level at which a charge gains an electron less that at which it loses one. It is given only at sites where every carrier is on or beside the defect, so its mean needn't be the difference of the mean levels. A carrier counts as spread if under about half of it lies in a sphere of 15 atoms' volume. So small a cell can't hold a shallow, hydrogen-like state. A state with no unpaired electron is spin-restricted. Each method has its own state of each charge, which is the lowest that it found, except that one with a spread carrier has to be 0.7 eV lower to count, and one with a carrier trapped elsewhere 0.5 eV. Charges that weren't tried can be lower, as the film itself can trap further carriers. A bond is any contact within 0.45 Å of the covalent radii's sum that no third atom bridges at over 80°. Formation energies have the Fermi level at the method's own valence edge, and exchange atoms with N₂ molecules and O₂ molecules. They leave out what the glass itself gained, where undoing the defect shows a gain. An atom's spin or share is that in its Voronoi cell.", "charges_tried": ["+1", "0", "−1"], "site": "4 of 6", "place_angstrom": [1.0, 7.49, 8.68], "bonds_of_the_O_that_was_there_in_r2scan": "Ti at 1.86, Ti at 2.23, Sr at 2.49, Sr at 2.82 Å", "the_host_cells_atoms_by_number_of_bonds_in_r2scan": {"O": {"2": 1, "3": 5, "4": 33, "5": 22, "6": 2}, "Sr": {"6": 5, "7": 6, "8": 7, "9": 2, "11": 1}, "Ti": {"5": 8, "6": 13}}, "structure_before_relaxing_made_from_the_r2scan_host": {"lattice_angstrom": [[11.623, 0.086, 0.203], [0.08, 11.155, -0.234], [0.199, -0.234, 11.164]], "positions_angstrom": {"O1": [11.11, 8.14, 3.81], "O2": [3.4, 0.65, 3.55], "O3": [3.21, 3.46, 8.65], "O4": [3.97, 2.57, 1.75], "O5": [3.68, 6.94, 3.27], "O6": [11.49, 10.85, 5.06], "O7": [1.55, 6.43, 5.13], "O8": [6.95, 2.61, 6.33], "O9": [7.47, 6.14, 0.04], "O10": [7.49, 2.05, 10.64], "O11": [10.13, 10.28, 2.56], "O12": [7.24, 10.14, 2.81], "O13": [3.81, 10.5, 0.5], "O14": [6.5, 9.75, 10.36], "O15": [1.1, 6.54, 2.18], "O16": [7.29, 4.49, 8.95], "O17": [10.37, 5.46, 4.07], "O18": [10.84, 2.61, 5.48], "O19": [9.62, 5.87, 9.47], "O20": [6.92, 5.01, 4.86], "O21": [10.44, 7.16, 7.26], "O22": [8.85, 0.82, 4.83], "O23": [1.67, 3.46, 6.58], "O24": [8.97, 4.5, 6.59], "O25": [1.11, 10.82, 2.01], "O26": [4.11, 9.79, 8.97], "O27": [4.5, 1.27, 10.24], "O28": [3.69, 7.41, 7.59], "O29": [6.47, 0.23, 7.85], "O30": [5.44, 8.29, 1.17], "O31": [1.37, 2.44, 2.83], "O32": [5.07, 9.1, 5.41], "O33": [5.28, 3.84, 10.75], "O34": [1.53, -1.08, 10.09], "O35": [9.07, 6.86, 1.97], "O36": [2.56, 4.17, 11.43], "O37": [2.23, 0.94, 8.79], "O38": [6.06, 7.23, 9.67], "O39": [6.73, 4.07, 1.74], "O40": [2.04, 1.56, 0.28], "O41": [11.88, 12.34, 7.32], "O42": [1.95, 9.81, 7.21], "O43": [10.41, 7.88, -0.2], "O44": [7.34, 1.69, 2.69], "O45": [6.11, 0.27, 5.12], "O46": [1.86, 9.1, 3.93], "O47": [3.98, 2.0, 6.27], "O48": [5.12, 4.59, 7.12], "O49": [0.36, 3.55, 9.21], "O50": [10.92, 9.75, 8.68], "O51": [8.57, 8.22, 9.12], "O52": [8.54, 11.24, 0.61], "O53": [9.89, 2.08, 2.1], "O54": [6.88, 7.75, 4.09], "O55": [3.34, 7.62, 10.31], "O56": [10.95, 5.43, 1.13], "O57": [10.36, 1.29, 10.52], "O58": [9.04, 1.12, 7.44], "O59": [7.16, 6.52, 7.28], "O60": [9.22, 3.81, 11.27], "O61": [7.91, 9.56, 5.97], "O62": [3.8, 4.24, 4.76], "Sr63": [2.61, 4.55, 2.73], "Sr64": [7.93, 8.8, 0.78], "Sr65": [4.36, 5.59, 9.25], "Sr66": [5.87, 0.79, 0.88], "Sr67": [6.24, 6.29, 2.4], "Sr68": [6.28, 8.84, 7.84], "Sr69": [0.44, 8.44, 6.09], "Sr70": [8.75, 7.08, 5.44], "Sr71": [4.78, 6.62, 5.5], "Sr72": [5.73, 2.47, 8.61], "Sr73": [0.3, 2.85, 11.68], "Sr74": [4.07, -0.26, 6.91], "Sr75": [9.58, 3.28, 8.81], "Sr76": [4.07, 9.48, 2.87], "Sr77": [11.09, 10.5, 0.31], "Sr78": [11.42, 5.0, 6.3], "Sr79": [5.34, 2.36, 4.06], "Sr80": [8.9, 3.42, 4.0], "Sr81": [13.21, 1.59, 5.3], "Sr82": [8.6, 10.82, 9.1], "Sr83": [1.09, 6.52, -0.32], "Ti84": [5.09, 8.64, 10.75], "Ti85": [7.66, 6.33, 9.13], "Ti86": [6.98, 4.16, 0.04], "Ti87": [10.41, 7.78, 8.99], "Ti88": [8.44, 0.3, 2.99], "Ti89": [7.17, 4.59, 6.58], "Ti90": [0.86, 10.81, 8.22], "Ti91": [10.32, 1.08, 6.12], "Ti92": [1.6, 2.68, 8.3], "Ti93": [11.67, 9.97, 3.46], "Ti94": [2.65, 8.35, 8.69], "Ti95": [6.72, 9.48, 4.64], "Ti96": [7.35, 0.8, 6.34], "Ti97": [3.55, 3.05, 0.04], "Ti98": [3.61, 3.7, 6.47], "Ti99": [8.92, 1.93, 0.59], "Ti100": [10.75, 6.55, 2.76], "Ti101": [1.93, 7.31, 3.64], "Ti102": [9.43, 5.97, 0.23], "Ti103": [2.33, 1.12, 2.14], "Ti104": [3.28, 11.07, 10.12], "N105": [1.0, 7.49, 8.68]}}, "gap_in_hse06_ev": 4.8, "gap_in_r2scan_ev": 3.43, "levels": [{"charges": "+1/0", "above_valence_edge_in_hse06_ev": 2.71, "below_conduction_edge_in_hse06_ev": 2.08, "above_valence_edge_in_r2scan_ev": 1.76}, {"charges": "0/−1", "above_valence_edge_in_hse06_ev": 2.3, "below_conduction_edge_in_hse06_ev": 2.5, "above_valence_edge_in_r2scan_ev": 1.53}, {"charges": "+1/−1", "above_valence_edge_in_hse06_ev": 2.5, "below_conduction_edge_in_hse06_ev": 2.29, "above_valence_edge_in_r2scan_ev": 1.65}], "vertical_levels": [{"from_charge": "0", "to_charge": "+1", "above_valence_edge_in_hse06_ev": 0.46, "below_conduction_edge_in_hse06_ev": 4.34}, {"from_charge": "0", "to_charge": "−1", "above_valence_edge_in_hse06_ev": 3.61, "below_conduction_edge_in_hse06_ev": 1.19}, {"from_charge": "−1", "to_charge": "0", "above_valence_edge_in_hse06_ev": 0.98, "below_conduction_edge_in_hse06_ev": 3.82}], "u_by_charge_in_hse06_ev": {"0": -0.42}, "states_in_hse06": [{"charge": "+1", "unpaired_electrons": 0, "carriers": "on or beside the defect", "lowest_of_the_charges_tried_at_fermi_levels": "below 2.50 eV", "formation_energy_in_hse06_ev": 2.37, "formation_energy_in_r2scan_ev": 3.29, "correction_included_in_hse06_ev": 0.11, "bonds_of_the_added_N": "O at 1.48, Ti at 1.98, Ti at 2.01, Sr at 2.46, Sr at 2.98 Å", "new_bonds_between_anions": ["O43–N105 at 1.48 Å"], "other_minima": [{"uncorrected_energy_over_this_in_hse06_ev": 0.33, "unpaired_electrons": 0}, {"uncorrected_energy_over_this_in_hse06_ev": 0.99, "unpaired_electrons": 2}], "unpaired_electrons_tried_in_either_method": [0, 2], "starts": {"HSE06": 3, "r²SCAN": 10}, "largest_force_ev_per_angstrom": 0.026, "relaxed_positions_of_atoms_that_moved_over_0.15_angstrom": {"O1": [11.32, 8.1, 3.63], "O3": [3.15, 3.6, 8.59], "O7": [1.59, 6.36, 4.97], "O12": [7.16, 10.41, 2.76], "O15": [1.13, 6.4, 2.05], "O17": [10.25, 5.54, 3.9], "O19": [9.7, 5.97, 9.64], "O20": [6.9, 5.23, 4.9], "O21": [10.58, 7.24, 7.1], "O28": [3.06, 7.55, 7.49], "O32": [5.24, 8.88, 5.26], "O34": [1.55, -1.08, 9.92], "O35": [9.48, 7.18, 1.52], "O36": [2.52, 3.95, 11.53], "O37": [1.96, 1.18, 9.05], "O39": [6.55, 4.16, 1.8], "O40": [2.06, 1.41, 0.41], "O41": [11.76, 12.61, 7.36], "O42": [1.89, 10.42, 6.89], "O43": [11.35, 8.28, -0.74], "O44": [7.44, 1.82, 2.57], "O49": [0.34, 3.75, 9.25], "O50": [10.91, 9.88, 8.4], "O54": [7.33, 7.98, 3.62], "O56": [10.92, 5.26, 1.09], "O59": [7.29, 6.55, 7.36], "O60": [9.08, 3.72, 11.36], "Sr64": [7.82, 8.82, 1.04], "Sr67": [6.03, 6.32, 2.59], "Sr68": [6.49, 8.87, 7.82], "Sr69": [0.85, 8.42, 6.18], "Sr71": [4.32, 6.6, 5.6], "Sr73": [0.32, 2.7, 11.71], "Sr74": [4.21, -0.39, 6.76], "Sr78": [11.4, 4.99, 6.1], "Sr81": [13.24, 1.47, 5.47], "Sr83": [1.09, 6.1, -0.47], "Ti87": [10.48, 7.97, 8.74], "Ti90": [0.8, 11.04, 8.1], "Ti92": [1.51, 2.83, 8.32], "Ti94": [2.6, 8.4, 8.97], "Ti95": [6.83, 9.48, 4.52], "Ti100": [10.86, 6.53, 2.57], "Ti101": [1.84, 7.32, 3.51], "Ti102": [9.33, 5.78, 0.23], "N105": [0.75, 7.61, 9.04]}}, {"charge": "0", "unpaired_electrons": 1, "carriers": "on or beside the defect", "formation_energy_in_hse06_ev": 5.09, "formation_energy_in_r2scan_ev": 5.05, "bonds_of_the_added_N": "Ti at 1.97, Ti at 2.13, Sr at 2.58, Sr at 2.85 Å", "atoms_with_most_spin": [{"atom": "N105", "spin": 0.88}], "unpaired_electrons_tried_in_either_method": [1], "starts": {"HSE06": 1, "r²SCAN": 13}, "largest_force_ev_per_angstrom": 0.022}, {"charge": "−1", "unpaired_electrons": 0, "lowest_of_the_charges_tried_at_fermi_levels": "above 2.50 eV", "formation_energy_in_hse06_ev": 7.38, "formation_energy_in_r2scan_ev": 6.59, "correction_included_in_hse06_ev": 0.08, "bonds_of_the_added_N": "Ti at 1.87, Ti at 1.91, Sr at 2.53, Sr at 2.91 Å", "unpaired_electrons_tried_in_either_method": [0, 2], "starts": {"HSE06": 1, "r²SCAN": 8}, "largest_force_ev_per_angstrom": 0.019, "relaxed_positions_of_atoms_that_moved_over_0.15_angstrom": {"Ti87": [10.69, 7.66, 8.97]}}]}